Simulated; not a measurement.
{"formula": "Sr2Bi2O5", "space_group": "P2_1/m", "property": "point defect", "of": {"defect": "interstitial Sr"}, "method": {"name": "r²SCAN supercell at one k-point, searched from several starting structures in PBEsol, relaxed in VASP, given its energies by single points in our DFT code, corrected for its size, and set against HSE06's band edges", "program": "VASP 6.6.1 for the supercells' structures, with our DFT code for their energies, our DFT code for the band edges and the permittivity, and pydefect 0.10.1 for the correction", "known_error": "This sort of defect wasn't checked systematically, but donors' levels deeper than 0.1 eV were 0.4 eV from measured ones on average, and anion vacancies' 0.6 eV; formation energies were 0.5 eV off for Schottky and Frenkel pairs, nearly all in halides, and a like calculation of neutral oxygen vacancies was 0.8 eV off. All those tests but the oxygen vacancies' had VASP's energies for the supercells, and not our DFT code's. The cells weren't relaxed again in our DFT code, which would usually change the energies only slightly."}, "notes": ["Charges from +2 to 0 were calculated, in a supercell of 54 atoms whose images lie 9.7 Å apart. There, at one mean-value k-point, away from Γ, VASP relaxed six defect structures with PBEsol, and then, with r²SCAN, the best at each charge that the defect held. A relaxation stops, often at its first step in the second functional, once it is predicted to gain under 4 meV more in the first or 8 meV in the second, and that gain is counted. One that runs out of steps may have up to 50 meV left. The size correction (after Kumagai and Oba) uses a static permittivity of 8.6 to 10.5 by axis.", "Only its likeliest places were calculated, so a lower one may have been missed. Only the nearest neighbours are listed, so longer bonds may be left out. In such a compound of Bi, HSE06's gap may be too wide as well as too narrow, and the levels' depths err with it. The edges' error also passes into the formation energies of charged states, and of those with a shallow or localised carrier."], "caution": "Some of these results are doubtful; see the notes after them.", "values": {"host_band_gap_eV": 3.21, "stable_charges": [2, 1], "further_charges_may_be_stable": true, "transition_levels": [{"charges": "+2/+1", "above_valence_band_eV": null, "below_conduction_band_eV": null}], "formation_energy_with_fermi_level_at_valence_band_top_eV": {"+2": -1.03, "+1": null}, "formation_energy_with_fermi_level_in_mid_gap_eV": 2.18, "growth_for_these_energies": {"favours_the_defect": "most", "chemical_potentials_from_elements_at_0_K_eV": {"Sr": -3.53}, "in_equilibrium_with": ["elemental Bi", "solid SrO from the Materials Project"]}, "opposite_growth": {"chemical_potentials_from_elements_at_0_K_eV": {"Sr": -5.09}, "in_equilibrium_with": ["O₂ gas at 1000 K and 1 bar", "solid SrBi₂O₄ from the Materials Project"], "adds_to_formation_energy_eV": 1.56}}, "structure": {"cell": {"a": 7.433, "b": 6.186, "c": 7.666, "beta": 104.49}, "sites": [["Sr", "2e", 0.1058, 0.25, 0.1495], ["Sr", "2e", 0.1325, 0.25, 0.6579], ["Bi", "2e", 0.617, 0.25, 0.0364], ["Bi", "2e", 0.6333, 0.25, 0.5256], ["O", "2e", 0.5162, 0.25, 0.7518], ["O", "4f", 0.1719, 0.5106, 0.4091], ["O", "4f", 0.1865, 0.5106, 0.9276]], "relaxed_in": "r²SCAN", "starting_structure": "a calculated one from the Materials Project"}, "ground_state": {"method": "r²SCAN", "program": "our DFT code", "energy_above_hull_meV_per_atom": 0, "magnetic_order": "none"}, "notes_on_the_results": {"notes": ["Aligned by the mean electrostatic potential, HSE06's valence-band top lies 0.42 eV below r²SCAN's, and its conduction-band bottom 0.13 eV above r²SCAN's, whose gap is 2.66 eV with the supercell's settings. These values leave out spin–orbit coupling, which narrows the ground state's gap by 0.06 eV. Unless it is said below, a deep level stays put while those edges move, so its depth changes by that edge's shift.", "The formation energies and levels are from single points in our DFT code with r²SCAN, at the same k-point, on the structures that VASP relaxed: the perfect cell's and the defect's at a charge of +2. The elements' energies are our DFT code's too, as the chemical potentials are. The structures, the spins, the orbitals that decide which states count and the band masses are VASP's. So are r²SCAN's own gap and band edges above.", "The level (+2/+1) isn't settled: at a charge of +1, no state was found that holds its electron, but with a calculated band mass of 0.53 free-electron masses that would be bound too tightly for a hydrogen-like model. It isn't known whether the defect can turn negative.", "At a charge of +2, it has 7 O at 2.37 to 2.67 Å, and 4 O atoms have moved 0.6 to 0.8 Å off their sites.", "From its element at 0 K, whatever else that would form, it costs 3.53 eV less.", "These further numbers aren't settled. With a calculated band mass of 0.53 free-electron masses, a hydrogen-like model would bind the electron at a charge of +1 by roughly 0.33 eV, though it doesn't hold for so tight an orbit.", "Whether a charge more negative than +1 is stable isn't known, since that turns on an energy that this method can't give.", "These numbers aren't settled, and are only for information. With the Fermi level at the valence-band top, the formation energy came out at 1.93 eV or less at a charge of +1 and 5.06 eV or less at 0. A bound isn't a run's energy, but that of the next charge with a weakly bound carrier added.", "O₂ is taken as no richer than at 1000 K and 1 bar, and all else is at 0 K. With the Fermi level less than 0.52 eV above the valence-band top its energy is below zero, so it would form until it had pushed the Fermi level back.", "The remaining notes are on the crystal's structure and ground state.", "Without spin–orbit coupling, a wide gap in r²SCAN of an oxide of Bi is typically within about 10% of the measured edge of absorption."]}, "run_times": {"this_property": ["Our DFT code, r²SCAN single point (18 atoms, 24 k-points): 19 s on 4 vCPUs (Intel Xeon Platinum 8259CL).", "Our DFT code, HSE06 single point with band energies (18 atoms, 24 k-points, bands at 3 k-points): 1.8 min on 16 vCPUs (AMD EPYC).", "Our DFT code, r²SCAN single point with band energies (18 atoms, 75 k-points, bands at 4 k-points): 19 s on 4 vCPUs (AMD EPYC).", "Our DFT code, r²SCAN DFPT Γ-point phonons, permittivity and Born charges with their ground state (18 atoms, 48 k-points, further k-points of its own for the field's response): 92 s on 16 vCPUs (AMD EPYC).", "pydefect, finite-size charge corrections, 5 runs: 2 s each on 4 vCPUs (AMD EPYC), summing to 10 s.", "Our DFT code, r²SCAN single point, 2 runs (1 k-point): 38 s (54 atoms) and 62 s (55 atoms, charged cell) on 4 vCPUs (Intel Xeon).", "Its runs, timed or not, include those on the perfect crystal, and any on an element, but not those behind its hull of competing phases."]}}